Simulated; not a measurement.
{"formula": "Zr7P4", "space_group": "C2/m", "property": "electric field gradients and quadrupole couplings", "method": {"name": "r²SCAN", "program": "dft", "known_error": "In our tests on 74 crystals, 83 quadrupole couplings of various elements lay typically 10% from the measured ones, and within 25% four times in five, though small ones can be far off."}, "notes": ["The gradients are for atoms at rest. Vzz is the tensor's principal value of largest size. A coupling is the size of eQVzz/h, for the isotope's tabulated quadrupole moment Q (Stone, IAEA, INDC(NDS)-0833, 2021). A site's number counts its element's sites in the structure's order."], "caution": "Some of these results are doubtful; see the notes after them.", "values": {"sites": {"Zr1": {"Vzz_1e21_V_per_m2": 9.11, "asymmetry": 0.22, "Vzz_axis": "towards a neighbouring P", "isotope": "91Zr", "quadrupole_coupling_size_MHz": 38.8, "highest_NQR_line_MHz": 11.5}, "Zr2": {"Vzz_1e21_V_per_m2": -6.53, "asymmetry": 0.55, "Vzz_axis": "along b", "isotope": "91Zr", "quadrupole_coupling_size_MHz": 27.8, "highest_NQR_line_MHz": 7.92}, "Zr3": {"Vzz_1e21_V_per_m2": 7.93, "asymmetry": 0.47, "Vzz_axis": "along b", "isotope": "91Zr", "quadrupole_coupling_size_MHz": 33.7, "highest_NQR_line_MHz": 9.73}, "Zr4": {"Vzz_1e21_V_per_m2": 0.77, "asymmetry": 0.66, "Vzz_axis": "at 58° to its shortest bond (to P)", "isotope": "91Zr", "quadrupole_coupling_size_MHz": 3.27, "highest_NQR_line_MHz": 0.915}, "Zr5": {"Vzz_1e21_V_per_m2": 4.55, "asymmetry": 0.12, "Vzz_axis": "towards a neighbouring P", "isotope": "91Zr", "quadrupole_coupling_size_MHz": 19.3, "highest_NQR_line_MHz": 5.79}, "Zr6": {"Vzz_1e21_V_per_m2": 7.66, "asymmetry": 0.73, "Vzz_axis": "along b", "isotope": "91Zr", "quadrupole_coupling_size_MHz": 32.6, "highest_NQR_line_MHz": 9.02}, "Zr7": {"Vzz_1e21_V_per_m2": 2.89, "asymmetry": 0.31, "Vzz_axis": "at 76° to its shortest bond (to P)", "isotope": "91Zr", "quadrupole_coupling_size_MHz": 12.3, "highest_NQR_line_MHz": 3.62}, "Zr8": {"Vzz_1e21_V_per_m2": 6.25, "asymmetry": 0.25, "Vzz_axis": "at 70° to its shortest bond (to P)", "isotope": "91Zr", "quadrupole_coupling_size_MHz": 26.6, "highest_NQR_line_MHz": 7.89}, "P1": {"Vzz_1e21_V_per_m2": -1.86, "asymmetry": 0.03}, "P2": {"Vzz_1e21_V_per_m2": 2.18, "asymmetry": 0.88}, "P3": {"Vzz_1e21_V_per_m2": -0.37, "asymmetry": 0.39}, "P4": {"Vzz_1e21_V_per_m2": 2.47, "asymmetry": 0.86}}}, "structure": {"cell": {"a": 15.841, "b": 3.627, "c": 14.821, "beta": 104.94}, "sites": [["Zr", "2a", 0, 0, 0], ["Zr", "2d", 0, 0.5, 0.5], ["Zr", "4i", 0.0042, 0, 0.6669], ["Zr", "4i", 0.1767, 0, 0.5421], ["Zr", "4i", 0.1951, 0, 0.3102], ["Zr", "4i", 0.2046, 0, 0.7964], ["Zr", "4i", 0.3402, 0, 0.03], ["Zr", "4i", 0.4315, 0, 0.8334], ["P", "4i", 0.0628, 0, 0.8526], ["P", "4i", 0.1777, 0, 0.1112], ["P", "4i", 0.3693, 0, 0.3406], ["P", "4i", 0.3741, 0, 0.6008]], "relaxed_in": "r²SCAN", "starting_structure": "a calculated one from the Materials Project"}, "ground_state": {"method": "r²SCAN", "program": "dft", "energy_above_hull_meV_per_atom": 0, "magnetic_order": "none"}, "notes_on_the_results": {"notes": ["At P1, P2, P3 and P4, a coarser mesh of k-points may change the gradient by up to a quarter, or by 0.04 × 10²¹ V/m² where it is small.", "Where the asymmetry is near 1, Vzz's sign and axis say little."]}, "run_times": {"this_property": ["r²SCAN single point with electric field gradients, 2 runs (22 atoms): 16 s (225 k-points) and 35 s (540 k-points) on 16 vCPUs (AMD EPYC)."]}}